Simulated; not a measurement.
{"formula": "Mg3Al2Si3O12", "space_group": "Ia-3d", "property": "the band gap in LAK, TASK, mTASK or HLE17, semilocal stand-ins for a hybrid", "method": {"name": "a meta-GGA made for gaps, starting from the crystal as relaxed in r²SCAN", "program": "VASP 6.6.1", "settings": {"functional": "LAK"}, "run_in": "LAK", "in_general": "Each meta-GGA is self-consistent on the ground state's structure and magnetic order, without spin–orbit coupling. In our tests against measured gaps, mean errors for s–p semiconductors and wide-gap insulators were: TASK +0.1 and −0.5 eV, mTASK +0.4 and +0.5, LAK −0.2 and −2.4, HLE17 −0.3 and −1.7, and r²SCAN −0.6 and −2.5. All were low for oxides with empty d shells, and TASK averaged −0.7 in oxides and fluorides. VASP gives the levels, and our own scripts find the band edges. Any check in GPAW calls Libxc through a wrapper of our own for LAK and HLE17, and makes some of its PAW files afresh."}, "values": {"band_gap_in_LAK_in_eV": 6.34, "excess_of_the_least_direct_gap_over_the_band_gap_in_LAK_in_eV": 0.06}, "structure": {"cell": {"a": 11.449}, "sites": [["Mg", "24c", 0.125, 0, 0.25], ["Al", "16a", 0, 0, 0], ["Si", "24d", 0.375, 0, 0.25], ["O", "96h", 0.033, 0.5506, 0.3467]], "relaxed_in": "r²SCAN", "starting_structure": "a measured one from the Crystallography Open Database"}, "notes_on_the_results": {"notes": ["Band gap in LAK, by VASP, on the structure that r²SCAN gave: 6.34 eV, indirect, from H to Γ. The least direct gap is 6.40 eV, at Γ.", "Band gap in r²SCAN itself, by our DFT code in the ground state: 6.04 eV, indirect, from H to Γ."]}, "run_times": {"this_calculation": ["VASP, LAK ground state and band-edge search (80 atoms, 3×3×3 k-mesh): 55 min on 16 vCPUs (AMD EPYC)."]}}